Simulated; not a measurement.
{"formula": "Tl3CuNb2Se12", "space_group": "P2_1/c", "property": "relaxed structure and ground state", "method": {"name": "vdW-DF3-opt2", "program": "VASP 6.6.1", "in_general": "The crystal is relaxed with density functional theory in VASP, a plane-wave PAW code, using vdW-DF3-opt2, a nonlocal van der Waals functional, with spin. DFT starts from a learned potential's guess (PET-MAD or PET-OMat) where that lies near the starting structure, and from the starting structure too where the guess goes far. A few collinear magnetic orders are tried wherever a moment survives, and the relaxation keeps the starting symmetry unless such an order lowers it. All this is at 0 K, for perfectly ordered crystals, without zero-point energy, spin–orbit coupling or a Hubbard U. VASP gives the energies, forces and stresses, and our own optimiser moves the atoms and the cell, with the stress corrected for the finite cutoff.", "caveats": ["Spin–orbit coupling, which is left out, may narrow or close this gap. In our tests on 202 insulators with thallium, pooled over methods from PBE and r²SCAN to hybrids and G₀W₀, it took 0.15 eV off the gap in the median, and up to 1.0."]}, "values": {"volume_Å3_per_atom": 26.22, "density_g_per_cm3": 6.37, "formation_energy_eV_per_atom": -0.445, "band_gap_eV": 0.88, "least_direct_gap_eV": 0.92, "magnetic_order": "none"}, "structure": {"cell": {"a": 9.535, "b": 13.229, "c": 16.918, "beta": 117.8}, "sites": [["Tl", "4e", 0.1142, 0.0904, 0.2333], ["Tl", "4e", 0.246, 0.5752, 0.9971], ["Tl", "4e", 0.3336, 0.1162, 0.8531], ["Cu", "4e", 0.1058, 0.1857, 0.4272], ["Nb", "4e", 0.217, 0.7233, 0.2219], ["Nb", "4e", 0.4065, 0.2231, 0.5837], ["Se", "4e", 0.0026, 0.6414, 0.6329], ["Se", "4e", -0.0046, 0.1097, 0.0152], ["Se", "4e", 0.063, 0.7062, 0.8015], ["Se", "4e", 0.0841, 0.5598, 0.1612], ["Se", "4e", 0.1248, 0.2265, 0.5729], ["Se", "4e", 0.3301, 0.721, 0.6179], ["Se", "4e", 0.3514, 0.6582, 0.3953], ["Se", "4e", 0.3591, 0.6033, 0.8231], ["Se", "4e", 0.3636, 0.1562, 0.438], ["Se", "4e", 0.3865, 0.083, 0.0628], ["Se", "4e", 0.3876, 0.0656, 0.6711], ["Se", "4e", 0.5003, 0.6768, 0.2479]], "relaxed_in": "vdW-DF3-opt2", "starting_structure": "a measured one from the Crystallography Open Database", "before_relaxation": {"space_group": "P2_1/c", "cell": {"a": 9.575, "b": 13.172, "c": 16.83, "beta": 117.73}, "sites": [["Tl", "4e", 0.1076, 0.0904, 0.2336], ["Tl", "4e", 0.2391, 0.5797, 0.9969], ["Tl", "4e", 0.3253, 0.1179, 0.85], ["Cu", "4e", 0.1068, 0.1846, 0.4272], ["Nb", "4e", 0.2169, 0.7251, 0.2229], ["Nb", "4e", 0.4102, 0.222, 0.5837], ["Se", "4e", 0.0029, 0.6411, 0.6298], ["Se", "4e", 0.0041, 0.1147, 0.0177], ["Se", "4e", 0.0619, 0.7072, 0.8011], ["Se", "4e", 0.0881, 0.562, 0.1612], ["Se", "4e", 0.1307, 0.2258, 0.575], ["Se", "4e", 0.3333, 0.7203, 0.6204], ["Se", "4e", 0.3531, 0.6585, 0.3968], ["Se", "4e", 0.3597, 0.6012, 0.8231], ["Se", "4e", 0.3629, 0.1553, 0.4382], ["Se", "4e", 0.3916, 0.0844, 0.0617], ["Se", "4e", 0.3942, 0.0644, 0.6711], ["Se", "4e", 0.4973, 0.6792, 0.247]]}}, "measured": ["Measured at 175 K: a = 9.575 Å, b = 13.172 Å, c = 16.830 Å and β = 117.73° (McGuire et al., Chemistry of Materials, 2005; COD 4000525). The relaxed volume is 0.5% larger. In the measured cell, the relaxed fractional coordinates put every atom within 0.10 Å of its measured place."], "notes_on_the_results": {"notes": ["Relaxed Tl₃CuNb₂Se₁₂: space group P2_1/c, 72 atoms in the primitive cell, 26.22 Å³ per atom, 6.37 g/cm³", "Neighbours: Tl1 has 8 Se at 3.08 to 3.72 Å and 1 Cu at 3.55 Å [1 more Se at 4.03 Å]. Tl2 has 9 Se at 3.20 to 3.76 Å and 1 Cu at 3.69 Å [1 more Se at 4.01 Å]. Tl3 has 11 Se at 3.29 to 3.94 Å [1 more Se at 4.44 Å]. Cu has 4 Se at 2.40 to 2.52 Å and 2 Nb at 2.90 and 2.97 Å [CuSe₄ tetrahedron, angles 92 to 117°]. Nb1 and Nb2 have 7 Se at 2.47 to 2.88 Å and 1 Cu at 2.90 to 2.97 Å [distorted NbSe₇ pentagonal bipyramid]. Se1 has 1 Cu at 2.52 Å, 2 Se at 2.55 and 2.77 Å, 1 Nb at 2.60 Å and 2 Tl at 3.34 and 3.43 Å. Se2 has 3 Se (1 at 2.46, 1 at 2.55 and 1 at 2.95 Å, the nearest two 91° apart) and 1 Tl at 3.33 Å. Se3 has 1 Nb at 2.59 Å, 3 Se (1 at 2.77, 1 at 3.00 and 1 at 3.04 Å) and 3 Tl (1 at 3.08, 1 at 3.41 and 1 at 3.65 Å). Se4 and Se9 have 1 Cu at 2.40 to 2.41 Å, 1 Nb at 2.47 to 2.48 Å (Cu–Se–Nb 73 to 75°) and 4 Tl at 3.17 to 3.80 Å. Se5 has 1 Cu at 2.45 Å, 1 Se at 2.46 Å, 1 Nb at 2.61 Å and 2 Tl at 3.67 and 3.74 Å. Se6, Se10 and Se11 have 1 Se at 2.42 to 2.47 Å, 1 Nb at 2.56 to 2.61 Å (Se–Se–Nb 62 to 64°) and 2 Tl at 3.20 to 3.54 Å. Se7 has 2 Se at 2.47 and 3.04 Å, 2 Nb at 2.68 and 2.74 Å and 3 Tl (1 at 3.69, 1 at 3.94 and 1 at 4.03 Å). Se8 has 2 Se at 2.42 and 3.00 Å, 2 Nb at 2.59 and 2.80 Å and 2 Tl at 3.32 and 3.60 Å. Se12 has 1 Se at 2.44 Å, 2 Nb at 2.60 and 2.88 Å and 3 Tl (1 at 3.72, 1 at 3.93 and 1 at 4.01 Å). The shortest Nb–Nb distance is 3.63 Å and Tl–Nb 3.98 Å.", "DFT ends in this structure both from the starting structure and from a learned potential's guess.", "Formation energy: −0.445 eV per atom, from hcp Tl (space group P6_3/mmc), fcc Cu (space group Fm-3m), bcc Nb (space group Im-3m) and trigonal Se (space group P3_121).", "Magnetism: no moments survive from a start with parallel spins.", "Band gap (vdW-DF3-opt2): 0.88 eV, indirect, from a point near k = (0, 0.37, 0) to a point near k = (0.47, 0.42, −0.02). The least direct gap is 0.92 eV, at Γ. Spin–orbit coupling, which is left out, may narrow or close this gap. In our tests on 202 insulators with thallium, pooled over methods from PBE and r²SCAN to hybrids and G₀W₀, it took 0.15 eV off the gap in the median, and up to 1.0. Here k is in the reciprocal axes of the conventional cell."]}, "run_times": {"this_calculation": ["The learned potential PET-MAD, first guess at the structure, which DFT may not use (72 atoms): 20 s on 4 vCPUs (Intel Xeon).", "VASP, vdW-DF3-opt2 single point, 4 runs (72 atoms): from 19 min (4 k-points, spin-polarised, light settings) to 2.3 h (16 k-points) on 32 vCPUs, summing to 3.9 h.", "The learned potential PET-OMat, finite-difference Hessian to precondition DFT's relaxation, 3 runs (72 atoms): 19 to 33 s each on 4 vCPUs (Intel Xeon), summing to 80 s.", "VASP, vdW-DF3-opt2 relaxation, 3 runs (72 atoms): from 52 min (4 k-points, 4 steps) to 2.1 h (6 k-points, 9 steps) on 32 vCPUs, summing to 4.0 h.", "VASP, vdW-DF3-opt2 single point with band energies (72 atoms, 12 k-points, bands at 128 k-points): 7.7 h on 32 vCPUs (AMD EPYC).", "Together these used 498 vCPU-hours."]}}